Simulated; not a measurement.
{"formula": "Fe2RhPt5", "space_group": "Pbam", "property": "magnetic ground state among collinear orders", "method": {"name": "r²SCAN", "program": "dft", "known_error": "On metals of V to Ni other than oxides and halides in our tests, it told rightly whether a magnet has a net moment or is an antiferromagnet in 82 of 96, made strong magnets' net moments 14% too large on average, and gave moments to 13 of 22 that have no magnetic order. Its competing phases and elements may have used any of our builds. Put on one zero, their energies agreed within 0.13 meV per atom in nine of ten, but about one magnetic run in fifty ended in another state."}, "notes": ["The moments are spins alone, and a site's is that within a sphere whose radius is about 0.4 of its atom's shortest bond.", "A label such as Pt1 counts that element's sites, in the structure's order.", "The values with spin–orbit coupling rest on a further run, with no atom moved and the spins started along c. All the others leave it out.", "The polarisation is averaged over about 0.1 eV.", "Moments that are too large can reverse the polarisation's sign, as they do in iron.", "r²SCAN puts the magnetic metals Cr, Fe and Co too low in energy beside many of their compounds, so one that has been made can seem unstable, most of all where that element is among its competing phases.", "In our tests r²SCAN made most magnetic metals' net moments too large, a few by over half. A weak moment can be several times too large, and even a large one may not be real.", "The magnetic orders were compared without spin–orbit coupling, which is strong on Rh, and can change which is lowest."], "caution": "Some of these results are doubtful; see the notes after them.", "values": {"magnetic_order": "ferromagnetic", "kind_of_order_is_decided_in_this_method": true, "net_moment_μB_per_formula_unit": 9.67, "magnetisation_T": 0.97, "site_moments_μB": {"Fe": 3.54, "Rh": 0.85, "Pt1": 0.42, "Pt2": 0.42, "Pt3": 0.41}, "spin_polarisation_at_fermi_level_percent": 3, "with_spin_orbit": {"sizes_of_spin_moments_μB": {"Fe": 3.54, "Rh": 0.85, "Pt": 0.41}, "net_spin_moment_μB_per_formula_unit": 9.67}, "without_it_on_the_same_k_points": {"sizes_of_spin_moments_μB": {"Fe": 3.55, "Rh": 0.89, "Pt": 0.44}, "net_spin_moment_μB_per_formula_unit": 9.86}, "list_of_orders": [{"order": "parallel spins", "energy_meV_per_magnetic_atom": 0}, {"order": "spins opposed in all of the Fe–Fe pairs at 3.80 Å, none at 3.85 Å and all at 3.91 Å", "energy_meV_per_magnetic_atom": 13.4}, {"order": "spins opposed in none of the Fe–Fe pairs at 3.80 Å, all at 3.85 Å and none at 3.91 Å", "energy_meV_per_magnetic_atom": 21}, {"order": "spins opposed in all of the Fe–Fe pairs at 3.80 Å, none at 3.85 Å and half at 3.91 Å", "energy_meV_per_magnetic_atom": 33}]}, "structure": {"cell": {"a": 5.483, "b": 10.976, "c": 3.857}, "sites": [["Fe", "4g", 0.2439, 0.1229, 0], ["Rh", "2b", 0, 0, 0.5], ["Pt", "2d", 0, 0.5, 0.5], ["Pt", "4g", 0.2499, 0.8766, 0], ["Pt", "4h", 0.0028, 0.7511, 0.5]], "relaxed_in": "r²SCAN", "starting_structure": "a calculated one from the Alexandria database"}, "ground_state": {"method": "r²SCAN", "program": "dft", "energy_above_hull_meV_per_atom": 1}, "notes_on_the_results": {"notes": ["By their coarse meshes of k-points, the list's energies can be several meV off.", "This is the lowest state found from 16 collinear starts. The list's distances and energies, per Fe, are from rougher runs with fewer k-points, on the structure relaxed from parallel spins. With the two compared states relaxed and with the full k-points, the best other state (spins opposed in none of the pairs at 3.80 Å, all at 3.85 Å and none at 3.91 Å) lies 13.3 meV per Fe higher. The list leaves out further states, from +33 up."]}}